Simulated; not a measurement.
{"formula": "Rb2PtClF3", "space_group": "Amm2", "property": "refractive index and optical absorption", "method": {"name": "r²SCAN by independent particles, moved to HSE06's gap, without excitons, local fields, phonons or spin–orbit coupling", "program": "dft", "known_error": "In our tests on 54 crystals with direct gaps over 1.2 eV, it missed the refractive index measured below the gap by 3% on average, while Abbe numbers were about a quarter too high, and absorption near the edge was often only half the measured."}, "notes": ["If p, d or f levels of Pt form a band edge, spin–orbit coupling mixes them, which can brighten a weak or forbidden transition, though not one that parity forbids, and can shrink the spread between polarisations.", "If this gap lies between the filled and the empty d levels of Pt, excitations within that shell can absorb light far below it.", "The onsets share the error of HSE06's gap. We have no test on such crystals, and in our tests on nine compounds of Pd, Pt or Ir without moments, none an oxide, fluoride or chloride, HSE06 missed the measured gap by 0.3 eV on average, either way.", "Coordinates of k are in the reciprocal axes of the conventional cell.", "The remaining notes are on the crystal's structure and ground state.", "In our tests on compounds of Rh, Ir, Pd, Pt or Au with oxygen or a halogen, the gap in r²SCAN was typically 30 to 50% narrower than HSE06's, which may itself be too wide.", "With spin–orbit coupling a gap in r²SCAN is usually too narrow, so it needn't be nearer the real one than the gap without."], "caution": "Some of these results are doubtful; see the notes after them.", "values": {"refractive_index_at_long_wavelengths": 1.62, "electronic_permittivity": 2.64, "refractive_index_at_589_nm": 1.65, "refractive_index_at_589_nm_by_polarisation": {"along a": 1.64, "along b": 1.61, "along c": 1.69}, "birefringence_at_long_wavelengths": 0.075, "birefringence_at_589_nm": 0.082, "abbe_number": 41, "onset_of_direct_absorption_at_1_per_μm_eV": 4.59, "onset_above_band_gap_eV": 0.75, "onset_of_direct_absorption_at_10_per_μm_eV": 5.87, "direct_absorption_at_589_nm_per_μm": 0, "efficiency_of_an_ideal_solar_cell_0.5_μm_thick_by_direct_absorption_percent": 0.0}, "structure": {"cell": {"a": 3.874, "b": 9.842, "c": 8.251}, "sites": [["Rb", "4d", 0, 0.2189, 0], ["Pt", "2b", 0.5, 0, 0.2726], ["Cl", "2b", 0.5, 0, 0.5483], ["F", "2b", 0.5, 0, 0.0279], ["F", "4e", 0.5, 0.2019, 0.2649]], "relaxed_in": "r²SCAN", "starting_structure": "a calculated one from the Open Quantum Materials Database"}, "ground_state": {"method": "r²SCAN", "program": "dft", "energy_above_hull_meV_per_atom": 37, "magnetic_order": "none"}, "notes_on_the_results": {"notes": ["Every transition is moved up by 1.37 eV, which makes the least direct gap 3.99 eV, as in HSE06. The band gap in HSE06 is 3.84 eV, and without phonons nothing is absorbed between the two.", "The transition across r²SCAN's least direct gap, at the zone-boundary point k = (0.5, 1, 0), is forbidden or nearly so: its Kane energy 2|p|²/m is under 0.01 eV. The first transition at that point whose mean Kane energy is 1 eV or more lies 2.46 eV higher.", "Direct absorption that is under 1 per μm, but can still matter in a thick piece, begins at the least direct gap of 3.99 eV.", "Some polarisation reaches 1 per μm at 4.48 eV, and each has done so by 5.73 eV. But they don't all reach it at once until 6.17 eV. By axis, it is first reached at 5.72 eV along a, 4.48 eV along b and 4.58 eV along c.", "Up to 11 eV, the mean ε₂, smoothed by 0.1 eV, has peaks of 1.8 at 6.3 eV, 3.7 at 7.6 eV, 3.0 at 8.9 eV and 1.4 at 10.1 eV.", "Spin–orbit coupling, which is left out, narrows the least direct gap by 0.16 eV, and may move the onsets by as much."]}, "run_times": {"this_property": ["HSE06 single point with band energies (7 atoms, 54 k-points, bands at 4 k-points): 12 s on 16 vCPUs (Intel Xeon).", "r²SCAN single point with independent-particle optics (7 atoms, 120 k-points, 60-point k-mesh for the optics, 67 bands, k·p interpolation between the k-points): 26 s on 4 vCPUs (Intel Xeon).", "r²SCAN single point with independent-particle optics (7 atoms, 120 k-points, 1 k-point for the optics, 19 empty bands): 9 s on 4 vCPUs (Intel Xeon).", "Together these used 5.5 vCPU-minutes."]}}